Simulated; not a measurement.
{"formula": "Cs2SrZn3F12", "space_group": "R-3m", "property": "magnetic ground state among collinear orders", "method": {"name": "r²SCAN", "program": "dft", "known_error": "On oxides and halides that come out as metals without a U in our tests, it told rightly whether a magnet has a net moment or is an antiferromagnet in 25 of 44, and gave moments to 32 of 38 that have no magnetic order. Its competing phases and elements may have used any of our builds. Put on one zero, their energies agreed within 0.13 meV per atom in nine of ten, but about one magnetic run in fifty ended in another state."}, "notes": ["The moments are spins alone, and a site's is that within a sphere whose radius is about 0.4 of its atom's shortest bond.", "A label such as F1 counts that element's sites, in the structure's order.", "Without a U, r²SCAN can turn an insulating oxide or halide with moments into a metal.", "r²SCAN can give a metal moments that are too large, or that the real one lacks, and can choose the wrong order."], "caution": "Some of these results are doubtful; see the notes after them.", "values": {"magnetic_order": "ferromagnetic", "kind_of_order_is_decided_in_this_method": false, "net_moment_μB_per_formula_unit": 2.0, "magnetisation_T": 0.08, "site_moments_μB": {"Zn": 0.22, "F1": 0.11, "F2": 0.12}, "spin_polarisation_at_fermi_level_percent": -100, "whole_band_gap_of_the_insulating_spin_eV": 6.6, "list_of_orders": [{"order": "parallel spins", "energy_meV_per_magnetic_atom": 0}, {"order": "spins opposed in none of the Zn–Zn pairs at 3.78 Å and all at 6.27 Å", "energy_meV_per_magnetic_atom": 0.8}, {"order": "spins opposed in 1/3 of the Zn–Zn pairs at 3.78 Å and 1/6 at 6.27 Å", "energy_meV_per_magnetic_atom": 29}, {"order": "spins opposed in 1/3 of the Zn–Zn pairs at 3.78 Å and 1/3 at 6.27 Å", "energy_meV_per_magnetic_atom": 29}]}, "structure": {"cell": {"a": 7.555, "c": 17.64}, "sites": [["Cs", "6c", 0, 0, 0.3901], ["Sr", "3a", 0, 0, 0], ["Zn", "9d", 0.5, 0, 0.5], ["F", "18h", 0.1254, 0.8746, 0.1587], ["F", "18h", 0.1629, 0.8371, 0.7257]], "relaxed_in": "r²SCAN", "starting_structure": "a calculated one from the Alexandria database"}, "ground_state": {"method": "r²SCAN", "program": "dft", "energy_above_hull_meV_per_atom": 25}, "notes_on_the_results": {"notes": ["By their coarse meshes of k-points, the list's energies can be several meV off.", "The polarisation is averaged over about 0.1 eV, and is negative since it favours the minority spin.", "The magnetic order is undecided, since the lowest states are too close to rank with confidence. One of them has opposed spins and no net moment, and the values are for another. The pairs that F bridges at over 140° are Zn–F–Zn at 3.78 Å (147°).", "This is the lowest state found from nine collinear starts. The list's distances and energies, per Zn, are from rougher runs with fewer k-points, on the structure relaxed from parallel spins. With the full k-points, and relaxed only where that promised a gain, the best other state lies 1.2 meV per Zn higher. The list leaves out further states, from +44 up.", "The ground state's Fermi level lies about 0.3 eV below a gap of about 6.0 eV, with 2 holes between them for every 18 atoms. It is a half-metal, with its gap in the majority spin."]}}